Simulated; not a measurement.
{"formula": "CsAuPSeS2", "space_group": "C2/m", "property": "effective masses", "method": {"name": "r²SCAN+rVV10 without spin–orbit coupling or phonons, as the bare bands' conductivity masses, averaged over each edge's carriers at 300 K", "program": "The DFT code and BoltzTraP2 26.3.1", "known_error": "In our tests against HSE06 with spin–orbit coupling, r²SCAN's mean masses were 8% off for the electrons of 12 semiconductors and 13% off for the holes of nine, which were mostly too light."}, "notes": ["A carrier's mass is the harmonic mean over directions.", "The distance to the next band is the least at one k-point, among the states within 0.1 eV of the edge.", "Spin–orbit coupling on its heavy atoms can change the masses markedly.", "Coordinates of k are in the reciprocal axes of the conventional cell.", "The remaining notes are on the crystal's structure and ground state.", "The gap in r²SCAN+rVV10 is typically 20 to 30% too narrow, by our tests."], "values": {"electron_mass_mₑ": 0.46, "electron_masses_by_direction_mₑ": {"along b": 0.27, "at 10° from c": 0.45, "at 10° from the normal to the bc plane": 1.6}, "electron_density_of_states_mass_mₑ": 0.64, "effective_density_of_conduction_states_at_300_K_per_cm3": 1.3e+19, "conduction_bottom_at": "zone-boundary point k = (0, 0, 0.5)", "distance_to_the_next_conduction_band_eV": 0.45, "hole_mass_mₑ": 1.2, "hole_masses_by_direction_mₑ": {"at 19° from a": 0.75, "along b": 1.3, "at 19° from the normal to the ab plane": 2.7}, "hole_density_of_states_mass_mₑ": 1.3, "effective_density_of_valence_states_at_300_K_per_cm3": 3.5e+19, "valence_top_at": "zone-boundary point k = (0, 0, 0.5)", "distance_to_the_next_valence_band_eV": 0.09}, "structure": {"cell": {"a": 12.534, "b": 7.245, "c": 7.954, "beta": 112.33}, "sites": [["Cs", "4i", 0.2057, 0, 0.7169], ["Au", "4g", 0, 0.2635, 0], ["P", "4i", 0.4681, 0, 0.346], ["Se", "4i", 0.284, 0, 0.2232], ["S", "8j", 0.0485, 0.262, 0.3088]], "relaxed_in": "r²SCAN+rVV10", "starting_structure": "a calculated one from the Open Quantum Materials Database"}, "ground_state": {"method": "r²SCAN+rVV10", "program": "dft", "energy_above_hull_meV_per_atom": 2, "magnetic_order": "none"}, "run_times": {"this_property": ["r²SCAN+rVV10 single point with band energies, 6 runs (12 atoms, 30 k-points): from 6 s (bands at 55 k-points) to 49 s (bands at 320 k-points) on 16 vCPUs, summing to 2.5 min.", "BoltzTraP2, band interpolation and Boltzmann transport (12 atoms, 4 bands, 736 irreducible k-points): 39 s on 4 vCPUs (AMD EPYC).", "Together these used 43 vCPU-minutes."]}}